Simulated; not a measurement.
{"formula": "Ag2Sc2TiS6", "space_group": "P-31m", "property": "elastic stiffness", "method": {"name": "r²SCAN, from the stresses under strains of about 1% with the atoms relaxed, at 0 K", "program": "dft", "known_error": "In our tests of r²SCAN on semiconductors and insulators without moments, the bulk modulus was typically 6% from the measured one (167 crystals), and the shear modulus 4%, mostly too high (57)."}, "notes": ["The constants are the independent ones, in Voigt's notation, with x along a and y in the plane of a and b.", "The first three moduli are a polycrystal's, as Hill's means of Reuss's and Voigt's bounds, and they give the sound speeds and the Debye temperature. The hydrostatic bulk modulus is a single crystal's, in the limit of zero pressure. The minimum conductivity is Cahill's estimate of what vibrations alone would carry in the same solid fully disordered, at high temperature, and isn't the crystal's.", "An elastically stable crystal can still have unstable vibrations.", "The remaining notes are on the crystal's structure and ground state.", "r²SCAN puts Cu's and Ag's filled d levels too high, so such a compound's gap is typically 0.6 to 1.1 eV too narrow, and can close."], "caution": "Some of these results are doubtful; see the notes after them.", "values": {"bulk_modulus_GPa": 68.1, "shear_modulus_GPa": 20.7, "young_modulus_GPa": 56.4, "poisson_ratio": 0.36, "elastically_stable": true, "elastic_constants_GPa": {"C11": 138, "C12": 47.9, "C13": 36.6, "C33": 103, "C44": 6.7, "C15": -5.2}, "density_g_per_cm3": 4.2, "hydrostatic_bulk_modulus_GPa": 67.1, "bulk_modulus_bounds_GPa": [67.1, 69.1], "shear_modulus_bounds_GPa": [12.5, 28.9], "universal_anisotropy_index": 6.6, "bulk_over_shear_modulus": 3.29, "young_moduli_along_x_y_z_GPa": [109, 109, 88.8], "linear_compressibilities_along_x_y_z_per_TPa": [4.03, 4.03, 6.83], "longitudinal_sound_speed_km_per_s": 4.77, "transverse_sound_speed_km_per_s": 2.22, "mean_sound_speed_km_per_s": 2.5, "debye_temperature_K": 276, "minimum_lattice_thermal_conductivity_W_per_m_K": 0.7}, "structure": {"cell": {"a": 6.267, "c": 6.348}, "sites": [["Ag", "2c", "1/3", "2/3", 0], ["Sc", "2d", "1/3", "2/3", 0.5], ["Ti", "1b", 0, 0, 0.5], ["S", "6k", 0.3187, 0, 0.2746]], "relaxed_in": "r²SCAN", "starting_structure": "a calculated one from the Alexandria database"}, "ground_state": {"method": "r²SCAN", "program": "dft", "energy_above_hull_meV_per_atom": 18, "magnetic_order": "none"}, "notes_on_the_results": {"notes": ["The crystal is so anisotropic that its polycrystal's shear modulus, and what follows from that, is only a rough guide."]}, "run_times": {"this_property": ["r²SCAN relaxation in a fixed cell for the elastic constants, 5 runs (11 atoms, 7×7×7 k-mesh): from 10 s (1 step) to 28 s (5 steps) on 16 vCPUs (AMD EPYC), summing to 1.8 min."]}}